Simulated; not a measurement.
{"formula": "Zn4O(AsO4)2", "space_group": "P2_1/c", "property": "point defect", "of": {"defect": "interstitial As"}, "method": {"name": "r²SCAN supercell at one k-point, searched from several starting structures in PBEsol, corrected for its size, and set against HSE06's band edges", "program": "VASP 6.6.1, with our DFT code for the band edges and the permittivity, and pydefect 0.10.1 for the correction"}, "notes": ["Charges from +3 to +1 were calculated, in a supercell of 120 atoms whose images lie 10.4 Å apart. There, at one mean-value k-point, away from Γ, VASP relaxed twelve defect structures with PBEsol, and then, with r²SCAN, the best at each charge that the defect held. A relaxation stops, often at its first step in the second functional, once it is predicted to gain under 4 meV more in the first or 8 meV in the second, and that gain is counted. One that runs out of steps may have up to 50 meV left. The size correction (after Kumagai and Oba) uses a static permittivity of 8.8 to 14.5 by axis.", "The remaining notes are on the crystal's structure and ground state.", "The gap of an oxide of Zn, Cd, In or tetravalent Sn in r²SCAN is often half the real one."], "caution": "Some of these results are doubtful; see the notes after them.", "structure": {"cell": {"a": 9.798, "b": 8.184, "c": 10.41, "beta": 120.9}, "sites": [["Zn", "4e", 0.0162, 0.1927, 0.0059], ["Zn", "4e", 0.295, 0.7428, 0.9578], ["Zn", "4e", 0.3457, 0.1816, 0.5226], ["Zn", "4e", 0.3986, 0.0207, 0.8453], ["As", "4e", 0.0013, 0.5166, 0.2146], ["As", "4e", 0.3431, 0.5048, 0.7348], ["O", "4e", 0.022, 0.0001, 0.1363], ["O", "4e", 0.055, 0.6572, 0.8867], ["O", "4e", 0.1053, 0.1709, 0.4043], ["O", "4e", 0.1931, 0.5725, 0.2838], ["O", "4e", 0.2604, 0.6631, 0.6154], ["O", "4e", 0.278, 0.1799, 0.1547], ["O", "4e", 0.3246, 0.5244, 0.8869], ["O", "4e", 0.4545, 0.0147, 0.6927], ["O", "4e", 0.4947, 0.1742, 0.0087]], "relaxed_in": "r²SCAN", "starting_structure": "a measured one from the Crystallography Open Database"}, "values": {"host_band_gap_eV": 3.8, "stable_charges": [3, 1], "further_charges_may_be_stable": true, "transition_levels": [{"charges": "+3/+1", "above_valence_band_eV": 1.99, "below_conduction_band_eV": 1.82}], "formation_energy_with_fermi_level_at_valence_band_top_eV": {"+3": -2.65, "+2": 0.0, "+1": 1.32}, "formation_energy_with_fermi_level_in_mid_gap_eV": 3.05, "growth_for_these_energies": {"favours_the_defect": "most", "chemical_potentials_from_elements_at_0_K_eV": {"As": -1.02}, "in_equilibrium_with": ["solid Zn₇O₂(AsO₆)(AsO₄) (structure by analogy)", "solid Zn₃(AsO₄)₂ from the Materials Project", "solid Zn₃As₂O₆ from the Materials Project"]}, "opposite_growth": {"chemical_potentials_from_elements_at_0_K_eV": {"As": -2.28}, "in_equilibrium_with": ["O₂ gas at 1000 K and 1 bar", "solid Zn₇O₂(AsO₆)(AsO₄) (structure by analogy)", "solid Zn₃(AsO₄)₂ from the Materials Project"], "adds_to_formation_energy_eV": 1.25}}, "ground_state": {"method": "r²SCAN", "program": "our DFT code", "energy_above_hull_meV_per_atom": 0, "magnetic_order": "none"}, "notes_on_the_results": {"notes": ["Aligned by the mean electrostatic potential, HSE06's valence-band top lies 0.90 eV below r²SCAN's, and its conduction-band bottom 0.44 eV above r²SCAN's, whose gap is 2.46 eV with the supercell's settings. Unless it is said below, a deep level stays put while those edges move, so its depth changes by that edge's shift.", "The level (+3/+1) takes more than one electron at once (negative U), and there the charge +2 lies 0.66 eV higher.", "At a charge of +3, it has 3 O at 1.84 to 1.92 Å, and 2 Zn atoms have moved 1.0 to 1.2 Å away from it. At a charge of +1, it has 3 O at 1.70 to 1.99 Å, and one O atom has moved 1.9 Å off its site.", "From its element at 0 K, whatever else that would form, it costs 1.02 eV less.", "No run was made at a negative charge, since the search stops where PBEsol shows no level of the defect's own for more electrons, so such a state isn't ruled out. The search stops at a charge of +3, though the defect has more electrons to lose. So a level may be missing, and the formation energy too high where the Fermi level is low. No search was made for a distortion that traps its electron on the host's atoms, and one so light is taken to stay free.", "No charge more negative than +1 was calculated. The defect may rearrange again to take more carriers, so which of those are stable isn't known.", "These numbers aren't settled, and are only for information. With the Fermi level at the valence-band top, the formation energy came out at 5.09 eV at a charge of 0. Counted from the valence-band top, the runs put the level (+1/0) at 3.77 eV.", "O₂ is taken as no richer than at 1000 K and 1 bar, and all else is at 0 K. With the Fermi level less than 0.88 eV above the valence-band top its energy is below zero, so it would form until it had pushed the Fermi level back.", "The size correction reaches 1.7 eV, so the energy at a charge of +3 is less sure. Only its likeliest places were calculated, so a lower one may have been missed. Only the nearest neighbours are listed, so longer bonds may be left out. HSE06 often makes so wide a gap too narrow, by a few tenths of an eV or, in the widest, by over 2 eV, so levels may lie further from one edge or both than is given, and one just inside the true gap may be missed. The edges' error also passes into the formation energies of charged states, and of those with a shallow or localised carrier.", "Another form of this crystal is 1 meV per atom lower, so this one may be unstable to a distortion that this supercell can't hold."], "on_the_method": {"known_error": "This sort of defect wasn't checked systematically, but donors' levels deeper than 0.1 eV were 0.4 eV from measured ones on average, and anion vacancies' 0.6 eV; formation energies were 0.5 eV off for Schottky and Frenkel pairs, nearly all in halides, and a like calculation of neutral oxygen vacancies was 0.8 eV off."}}, "run_times": {"this_property": ["Our DFT code, r²SCAN single point (60 atoms, 16 k-points): 12 s on 16 vCPUs (AMD EPYC).", "Our DFT code, HSE06 single point with band energies (60 atoms, 20 k-points, bands at 1 k-point): 49 min on 32 vCPUs (AMD EPYC).", "Our DFT code, r²SCAN single point with band energies (60 atoms, 36 k-points, bands at 4 k-points): 19 s on 16 vCPUs (AMD EPYC).", "Our DFT code, r²SCAN DFPT Γ-point phonons, permittivity and Born charges with their ground state (60 atoms, 24 k-points, further k-points of its own for the field's response): 12 min on 16 vCPUs (AMD EPYC).", "pydefect, finite-size charge corrections, 15 runs: 2 to 4 s each on 4 vCPUs (AMD EPYC), summing to 39 s.", "Its runs, timed or not, include those on the perfect crystal, and any on an element, but not those behind its hull of competing phases."]}}